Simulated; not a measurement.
{"series": "A molecule parts over two of the surface's atoms (the proton's relay: none; the surface: bare RuO₂(110); the atoms to which its halves are drawn: Ru and O)", "what_changes": "the etchant", "about": "These values are gathered from the members' own records, and the series may have further members that aren't given here. A pair of members is compared in the methods that have both. The methods disagree on it if two put it in opposite orders, each by more than any stated margin, and it's otherwise too close to tell if one is within that margin. Signs are counted likewise. A percentage is null where the mean size is within the margin. Agreement between methods doesn't show that they're right.", "quantities": [{"quantity": "the largest rise on the whole way from the reactants to the products, any desorption included, in eV", "methods_and_checks": ["Plane-wave PAW DFT on slabs in the DFT code, with no zero-point terms. A learned potential proposed the structures, r²SCAN+rVV10 converged them, and any other method is a single point on those. This sort of step hasn't been checked against measurements. Where 17 saddles from the same search were set against experiments, mostly for small molecules on silicon and metals, r²SCAN+rVV10's energy from the gas was off by 0.38 eV on average (70% of their mean size), and too low in 16. In a related check of 14 measured bonds of H, O, Cl and I atoms to metals, r²SCAN+rVV10 overbound by a mean 12% (28% in the four with a halogen), where RPBE erred by 5%. The methods' agreement is therefore also counted without them."], "members": [{"member": "HBr", "note": "No saddle was found. Its own record lists a doubt.", "r²SCAN+rVV10": 0.0}, {"member": "HCl", "note": "No saddle was found. Its own record lists a doubt.", "r²SCAN+rVV10": 0.0}, {"member": "HF", "note": "No saddle was found. Its own record lists a doubt.", "r²SCAN+rVV10": 0.0}]}, {"quantity": "the reaction energy, in eV", "methods_and_checks": ["Plane-wave PAW DFT on slabs in the DFT code, with no zero-point terms. A learned potential proposed the structures, r²SCAN+rVV10 converged them, and any other method is a single point on those. This sort of step hasn't been checked against measurements. Where 17 saddles from the same search were set against experiments, mostly for small molecules on silicon and metals, r²SCAN+rVV10's energy from the gas was off by 0.38 eV on average (70% of their mean size), and too low in 16. In a related check of 14 measured bonds of H, O, Cl and I atoms to metals, r²SCAN+rVV10 overbound by a mean 12% (28% in the four with a halogen), where RPBE erred by 5%. The methods' agreement is therefore also counted without them."], "members": [{"member": "HBr", "note": "Its own record lists a doubt. Its path ends as Br (on 1 Ru) + H (on 1 O).", "r²SCAN+rVV10": -2.36, "rev-vdW-DF2": -2.17, "RPBE": -1.48}, {"member": "HCl", "note": "Its own record lists a doubt. Its path ends as Cl (on 1 Ru) + H (on 1 O).", "r²SCAN+rVV10": -2.2, "rev-vdW-DF2": -2.02, "RPBE": -1.36}, {"member": "HF", "note": "Its own record lists a doubt. Its path ends as F (on 1 Ru) + H (on 1 O).", "r²SCAN+rVV10": -1.83, "rev-vdW-DF2": -1.57, "RPBE": -1.07}], "agreement": {"margin": 0.03, "rev-vdW-DF2 against r²SCAN+rVV10": {"on_each_member's_sign": {"agree": 3, "disagree": 0}, "on_each_pair's_order": {"agree": 3, "disagree": 0}, "mean_difference": 0.21, "mean_absolute_difference_as_percent_of_the_mean_size": 9.9, "mean_absolute_difference_in_changes_between_members_as_percent_of_their_mean_size": 15.1}, "RPBE against r²SCAN+rVV10": {"on_each_member's_sign": {"agree": 3, "disagree": 0}, "on_each_pair's_order": {"agree": 3, "disagree": 0}, "mean_difference": 0.827, "mean_absolute_difference_as_percent_of_the_mean_size": 38.8, "mean_absolute_difference_in_changes_between_members_as_percent_of_their_mean_size": 22.6}}}]}